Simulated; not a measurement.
{"formula": "CaAlAs", "space_group": "Cmcm", "property": "relaxed structure and formation energy", "method": {"name": "r²SCAN", "program": "dft", "known_error": "On compounds other than oxides and halides in our tests, it missed measured formation enthalpies by 0.06 eV per atom and volumes by 1.6% on average. Its competing phases and elements may have used any of our builds. Put on one zero, their energies agreed within 0.13 meV per atom in nine of ten, but about one magnetic run in fifty ended in another state."}, "notes": ["A learned potential took the relaxation's first steps, and DFT finished it. No distortion of lower symmetry was looked for, except any that an order of spins or orbitals brings, so the crystal may be unstable against one.", "The hull is built from a list of measured and predicted phases of these elements, in the same method. Most of those were relaxed by a learned potential and then loosely by DFT, which in a few left the potential's cell as it was.", "The states at the Fermi level are averaged over about 0.1 eV.", "The formation energy is relative to fcc Ca, fcc Al and black As (not its usual form).", "Our list of phases has no other structure of this formula, so none was compared."], "structure": {"cell": {"a": 3.867, "b": 16.081, "c": 4.662}, "sites": [["Ca", "4c", 0, 0.1693, 0.25], ["Al", "4c", 0, 0.9614, 0.25], ["As", "4c", 0, 0.3563, 0.25]], "relaxed_in": "r²SCAN", "before_relaxation": {"source": "a calculated one from the Alexandria database", "space_group": "Cmcm", "cell": {"a": 3.887, "b": 16.126, "c": 4.692}, "sites": [["Ca", "4c", 0, 0.1691, 0.25], ["Al", "4c", 0, 0.962, 0.25], ["As", "4c", 0, 0.3565, 0.25]]}}, "values": {"formation_energy_eV_per_atom": -0.905, "energy_above_hull_meV_per_atom": 82, "cohesive_energy_eV_per_atom": 3.75, "band_gap_eV": 0.0, "states_at_fermi_level_per_eV_per_atom": 0.06, "unenhanced_sommerfeld_coefficient_mJ_per_K2_per_mol_of_atoms": 0.13, "density_g_per_cm3": 3.25, "volume_Å3_per_atom": 24.16, "magnetic_order": "none", "dimensions_of_bonding": 3, "is_polar": false, "nearest_neighbours_Å": {"Al–As": 2.57, "Ca–As": 3.01}, "neighbours": {"Ca": "5 As (1 at 3.01 and 4 at 3.06 Å) and 2 Al at 3.14 Å", "Al": "2 As at 2.57 Å, 2 Al at 2.64 Å and 2 Ca at 3.14 Å", "As": "2 Al at 2.57 Å (98° apart) and 5 Ca (1 at 3.01 and 4 at 3.06 Å)"}, "shortest_distances_of_other_pairs_Å": {"Ca–Ca": 3.87}, "lowest_mixture_of_other_formulas": [{"formula": "Ca3AlAs3", "space_group": "Pnma", "share_of_atoms": 0.778, "formation_energy_eV_per_atom": -1.268, "structure_is_from": "the Materials Project"}, {"formula": "Al", "share_of_atoms": 0.222}], "energy_above_that_mixture_meV_per_atom": 82}, "notes_on_the_results": {"notes": ["Through its 5 As, Ca shares edges with 8 Ca, and corners with 4 Ca (Ca–As–Ca 165°). That count leaves out Al.", "No moments survive from a start with parallel spins.", "It has no gap, as the valence and conduction bands overlap, by at least 0.33 eV."]}, "run_times": {"relaxation_and_ground_state": ["The learned potential PET-MAD, first guess at the structure, which DFT may not use (6 atoms): 9 s on 4 vCPUs (Intel Xeon).", "r²SCAN single point, 4 runs (6 atoms): from 6 s (216 k-points, light settings) to 17 s (640 k-points) on 4 vCPUs (Intel Xeon), summing to 46 s.", "r²SCAN relaxation (6 atoms, 280 k-points, 6 steps): 27 s on 4 vCPUs (Intel Xeon).", "r²SCAN single point with band energies, 2 runs (6 atoms, 336 k-points): 10 s (bands at 281 k-points) and 16 s (bands at 864 k-points) on 16 vCPUs (Intel Xeon).", "r²SCAN single point with band energies, 2 runs (6 atoms, 336 k-points, bands at 11 k-points): 15 to 16 s each on 4 vCPUs (Intel Xeon).", "Together these used 14 vCPU-minutes."]}}